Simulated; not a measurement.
{"formula": "Co2Ge3", "space_group": "C2/c", "property": "Bader charges", "method": {"name": "r²SCAN, with Bader's analysis of the density", "program": "our DFT code", "known_error": "In our tests on over 100 crystals, our DFT code's and VASP's mean charges of an element differed by 0.01 e in the median, and by about 0.3 e at most, in perchlorates, where our DFT code's match a calculation with all the electrons."}, "notes": ["Sites are numbered by element in the order of the structure's list, and are given only where an element's atoms differ by 0.05 e or more.", "A Bader charge is not an oxidation state: in a salt it's usually smaller, and in an alloy it also counts how the atoms share the space.", "Our own script averages the atoms' charges, and gives any maximum of the density on a bond between two like atoms of a non-metal or metalloid to those atoms.", "Electrons between the atoms, as in an electride, count as an atom's unless the density has a maximum there.", "The remaining notes are on the crystal's structure and ground state.", "r²SCAN puts the magnetic metals Cr, Fe and Co too low in energy beside many of their compounds, so one that has been made can seem unstable, most of all where that element is among its competing phases."], "caution": "The crystal's structure or ground state is in some doubt; see the notes after the results.", "values": {"mean_charges_e": {"Co": -0.27, "Ge": 0.18}, "charges_of_unlike_sites_e": {"Ge1": 0.21, "Ge2": 0.16}, "mean_basin_volumes_Å3": {"Co": 12.2, "Ge": 16.3}}, "structure": {"cell": {"a": 10.646, "b": 5.029, "c": 6.586, "beta": 123.82}, "sites": [["Co", "8f", 0.0666, 0.2391, 0.4964], ["Ge", "4e", 0, 0.6183, 0.25], ["Ge", "8f", 0.1856, 0.1031, 0.2807]], "relaxed_in": "r²SCAN", "starting_structure": "a calculated one from the Alexandria database"}, "ground_state": {"method": "r²SCAN", "program": "our DFT code", "energy_above_hull_meV_per_atom": 99, "magnetic_order": "ferromagnetic", "kind_of_order_is_decided_in_this_method": false}, "notes_on_the_results": {"notes": ["The remaining notes are on the crystal's structure and ground state.", "The magnetic order is undecided, since the lowest states are too close to rank with confidence. DFT often gives a metal weak moments that the real one lacks, so this one's may not be real."]}, "run_times": {"this_property": ["Our DFT code, r²SCAN single point with Bader charges (10 atoms, 600 k-points, spin-polarised): 62 s on 16 vCPUs (AMD EPYC)."]}}